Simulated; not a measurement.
{"formula": "TiO", "space_group": "Pmm2", "property": "a calculation that gave no result", "of": {"calculation": "magnetocrystalline anisotropy", "settings": {"functional": "r2SCAN", "self-consistent": false}}, "method": {"name": "magnetocrystalline anisotropy, for the crystal as relaxed in r²SCAN+U (U = 1.4 eV on Ti)", "program": "dft"}, "notes": ["The remaining notes are on the crystal's structure and ground state.", "r²SCAN+U can choose the wrong magnetic order, or give one to a crystal that really has none.", "A U can give moments to a compound with one d electron that really has none, as it does the metal SrVO₃, and VO₂, whose ions really pair."], "caution": "The crystal's structure or ground state is in some doubt; see the notes after the results.", "structure": {"cell": {"a": 3.003, "b": 6.55, "c": 3.817}, "sites": [["Ti", "1a", 0, 0, 0], ["Ti", "2h", 0.5, 0.2771, 0.4714], ["O", "1b", 0, 0.5, 0.4697], ["O", "2h", 0.5, 0.2121, 0.9695]], "relaxed_in": "r²SCAN+U (U = 1.4 eV on Ti)", "starting_structure": "a calculated one from the Open Quantum Materials Database"}, "ground_state": {"method": "r²SCAN+U", "program": "dft", "energy_above_hull_meV_per_atom": 75, "magnetic_order": "antiferromagnetic"}, "notes_on_the_results": {"notes": ["The anisotropy is not settled, since its moments vanish in this functional.", "The remaining notes are on the crystal's structure and ground state.", "Another structure of this formula, one from the Materials Project in space group P-62m, lies 63 meV per atom below the crystal.", "The lowest calculated mixture of competing phases rests on the fitted energy of Ti, with which that metal's compounds are usually off by 0.1 eV for each of its atoms, and seldom by over 0.3. Alloys and other metal-rich compounds of Ti are left out in r²SCAN+U, and one of them might lower the mixture.", "The crystal comes out as a metal with its U, which suits insulators: a U favours moments, and an order of charges or orbitals that would open a gap can be missed."]}, "run_times": {"this_calculation": ["r²SCAN single point with force-theorem magnetic anisotropy, stopped by an error, 3 runs (12 atoms, 300 k-points, spin-polarised): 1.9 to 2.0 min each on 16 vCPUs (Intel Xeon), summing to 5.9 min."]}}